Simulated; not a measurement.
{"formula": "Ni3Al", "space_group": "Pm-3m", "property": "relaxed structure and ground state", "method": {"name": "BLYP", "program": "dft", "in_general": "The crystal is relaxed with density functional theory in a plane-wave PAW code, using BLYP, a GGA functional, with spin. DFT starts from a learned potential's guess (PET-MAD or PET-OMat) where that lies near the starting structure, and from the starting structure too where the guess goes far. A few collinear magnetic orders are tried wherever a moment survives, and the relaxation keeps the starting symmetry unless such an order lowers it. All this is at 0 K, for perfectly ordered crystals, without zero-point energy, spin–orbit coupling, a Hubbard U or long-range dispersion forces."}, "caution": "Some of these results are doubtful; see the notes after them.", "structure": {"cell": {"a": 3.614}, "sites": [["Ni", "3c", 0, 0.5, 0.5], ["Al", "1a", 0, 0, 0]], "relaxed_in": "BLYP", "starting_structure": "a calculated one from the Materials Project", "before_relaxation": {"space_group": "Pm-3m", "cell": {"a": 3.523}, "sites": [["Ni", "3c", 0, 0.5, 0.5], ["Al", "1a", 0, 0, 0]]}}, "values": {"volume_Å3_per_atom": 11.8, "density_g_per_cm3": 7.14, "formation_energy_eV_per_atom": -0.43, "band_gap_eV": 0.0, "magnetic_order": "ferromagnetic", "net_spin_moment_μB_per_formula_unit": 0.71, "largest_atomic_spin_moment_μB": 0.26}, "notes_on_the_results": {"notes": ["Relaxed Ni₃Al: space group Pm-3m, 4 atoms in the primitive cell, 11.80 Å³ per atom, 7.14 g/cm³", "Neighbours: Ni has 8 Ni at 2.56 Å and 4 Al at 2.56 Å [cuboctahedron]. Al has 12 Ni at 2.56 Å [cuboctahedron]. The shortest Al–Al distance is 3.61 Å.", "Formation energy: −0.430 eV per atom, from ferromagnetic fcc Ni (space group Fm-3m) and fcc Al (space group Fm-3m).", "Magnetism: ferromagnetic, with a net moment of 0.71 μB per formula unit (μ₀M = 0.176 T). The moments within atomic spheres, whose radii are about 0.4 of each atom's shortest bond and so grow with it, are Ni 0.26 μB. DFT often gives a metal weak moments that the real one lacks, so these may not be real.", "This is the lowest state found from seven collinear starts. On the structure relaxed from parallel spins, rougher runs with fewer k-points give the states these energies in meV per Ni: parallel, 0; no moments, +7.4. With each relaxed and with the full k-points, the best other state lies 6.8 meV per Ni higher.", "Band gap (BLYP): none, so it is a metal. The density of states at the Fermi level, averaged over about 0.1 eV, is 0.89 per eV per atom. Its spin polarisation is 64%, in favour of the minority spin."]}, "run_times": {"this_calculation": ["BLYP single point, 9 runs: from 1 s (4 atoms, 256 k-points, spin-polarised) to 30 s (8 atoms, 432 k-points, spin-polarised, light settings) on 4 vCPUs, summing to 82 s.", "BLYP relaxation, 3 runs (4 atoms): from 8 s (864 k-points, spin-polarised, 5 steps) to 45 s (4,394 k-points, spin-polarised, 4 steps) on 4 vCPUs, summing to 73 s.", "BLYP single point with band energies (4 atoms, 4,394 k-points, bands at 176 k-points, spin-polarised): 20 s on 4 vCPUs (Intel Xeon).", "Together these used 12 vCPU-minutes."]}}